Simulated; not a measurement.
{"formula": "NpNCl", "space_group": "R-3m", "property": "orbital make-up of the electronic states", "method": {"name": "r²SCAN+rVV10, with Löwdin's projections of the states", "program": "our DFT code", "known_error": "In our tests on 61 crystals, our DFT code and VASP agreed within 0.05 eV on a centre and 1 point on a share nine times in ten, but another choice of orbitals often changes a share by 10 to 60% of itself, and typically moves a centre by 0.1 eV, or by 0.3 for an early metal's d and 0.7 for a metal's p."}, "notes": ["Our DFT code projects the states on free atoms' orbitals, made orthogonal by Löwdin's method, and our own script averages over energy, so counts and shares are approximate.", "A shell's centre is the mean energy of the middle 80% of its filled states, over all its element's atoms, and its marks are the means around their 10% and 90% points. Its count includes its share of the bonds, so a formally empty shell has one too.", "What a shell has below the lowest energy that is counted, as in the 2s bands of N, O and F, is left out, so its count can be short.", "Energies are from the valence-band top, and states are counted down to −12 eV. A shell may have gaps between its marks, so its centre is a mean and needn't be a level. Weight in a distant band can pull a mark far out, and the centre too.", "In reality the 5f states of Np are much changed by spin–orbit coupling and by correlation, which are left out, so their figures are only a rough guide.", "The shares of the highest filled and the lowest empty state are means over any states that are degenerate with them. Those within 0.3 eV can differ, since a flatter band nearby can outweigh that state.", "The rest of the states lies in shells that aren't named, such as most elements' outer s, or in no orbital, as between the atoms. Most metals' empty p shells aren't projected on, so their neighbours' counts and shares take in part of that weight.", "The d shell of Np is wide enough to take in part of the neighbours' states, so its weight in the filled states can be too high.", "The remaining notes are on the crystal's structure and ground state.", "A partly filled 5f shell has several states in r²SCAN, and a calculation can end in one that is up to 0.1 eV per atom above the lowest, with another gap and another ranking of the magnetic orders.", "The ground state's moments on neptunium are the spins alone, without the orbital moments that spin–orbit coupling brings. The real moments on neptunium, and their order, may be quite different, or they may vanish.", "r²SCAN puts the filled 5f levels of neptunium too high and the empty ones too low, so the real gap may be much wider than r²SCAN's, as it was by 1.5 to 2 eV in our tests of three dioxides.", "r²SCAN+rVV10 can choose the wrong magnetic order, or give one to a crystal that really has none."], "caution": "The crystal's structure or ground state is in some doubt; see the notes after the results.", "values": {"filled_shells": {"Np 6d": {"electrons_per_atom": 1.6, "centre_eV": -3.97, "lower_mark_eV": -5.2, "upper_mark_eV": -1.9}, "Np 5f": {"electrons_per_atom": 3.8, "centre_eV": -1.26, "lower_mark_eV": -3.4, "upper_mark_eV": -0.4}, "N 2p": {"electrons_per_atom": 3.7, "centre_eV": -3.28, "lower_mark_eV": -4.8, "upper_mark_eV": -2.0}, "Cl 3p": {"electrons_per_atom": 5.3, "centre_eV": -4.13, "lower_mark_eV": -5.1, "upper_mark_eV": -2.9}}, "shares_within_0.3_eV_of_the_valence_band_top_percent": {"Np 5f": 79, "N 2p": 10, "Np 6d": 9, "Cl 3p": 1, "the rest": 1}, "shares_within_0.3_eV_of_the_conduction_band_bottom_percent": {"Np 5f": 93, "Np 6d": 3, "N 2p": 2, "Cl 3p": 1, "the rest": 2}, "shares_of_the_highest_filled_state_percent": {"Np 5f": 77, "Np 6d": 15, "N 2p": 7, "the rest": 1}, "shares_of_the_lowest_empty_state_percent": {"Np 5f": 93, "Np 6d": 1, "the rest": 6}, "other_spins_edge_below_the_valence_band_top_eV": 1.22, "other_spins_edge_above_the_conduction_band_bottom_eV": 0.57, "top_and_bottom_have_opposite_spins": false}, "structure": {"cell": {"a": 3.811, "c": 28.299}, "sites": [["Np", "6c", 0, 0, 0.2169], ["N", "6c", 0, 0, 0.1365], ["Cl", "6c", 0, 0, 0.385]], "relaxed_in": "r²SCAN+rVV10", "starting_structure": "a calculated one from the Open Quantum Materials Database"}, "ground_state": {"method": "r²SCAN+rVV10", "program": "our DFT code", "energy_above_hull_meV_per_atom": null, "magnetic_order": "ferromagnetic", "kind_of_order_is_decided_in_this_method": false}, "notes_on_the_results": {"notes": ["The remaining notes are on the crystal's structure and ground state.", "The magnetic order is undecided, since the lowest states are too close to rank with confidence.", "The f electrons can settle in several states here, and a plain start needn't reach the lowest. So after a first relaxation and search of the magnetic orders, our DFT code searched for it, on coarse settings and with no symmetry imposed. The r²SCAN+rVV10 structure and order were then found again, starting from that search's orbitals, which may have less symmetry than the structure that is given. A lower state may still exist, as in a larger cell. The crystal isn't compared with competing phases, since their orbitals weren't searched in that way. Even so, it lies at least about 40 meV per atom above another structure of this formula, one built by analogy with a form of UNCl. The ground state wasn't run with spin–orbit coupling, since such a run can't be started from chosen orbitals here."]}, "run_times": {"this_property": ["Our DFT code, r²SCAN+rVV10 single point with density of states (6 atoms, 9×9×9 k-mesh, 17×17×17 k-mesh for the density of states, spin-polarised): 16 min on 4 vCPUs (Intel Xeon)."]}}